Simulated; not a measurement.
{"formula": "PbMgSi2O6", "space_group": "C2/c", "property": "band gap", "method": {"name": "HSE06, without phonons or spin–orbit coupling, but for the values that name the coupling", "program": "dft", "known_error": "In our tests on 56 compounds of Tl, Pb or Bi, HSE06 without spin–orbit coupling missed the measured gap by 0.5 eV on average, and was usually too wide."}, "notes": ["The change that spin–orbit coupling makes to the gap is from HSE06 made self-consistent with it.", "In our tests on 16 gaps under 4 eV, HSE06 with the coupling was 0.2 eV narrower than measured on average, and it can be 1 eV narrower in an ionic crystal.", "Coordinates of k are in the reciprocal axes of the conventional cell."], "values": {"band_gap_eV": 5.16, "gap_type": "direct", "valence_top_at": "zone-boundary point k = (1, 0, 0)", "conduction_bottom_at": "zone-boundary point k = (1, 0, 0)", "least_direct_gap_eV": 5.16, "band_gap_with_spin_orbit_eV": 4.8, "least_direct_gap_with_spin_orbit_eV": 4.8}, "structure": {"cell": {"a": 9.913, "b": 9.239, "c": 5.342, "beta": 105.07}, "sites": [["Pb", "4e", 0, 0.2072, 0.25], ["Mg", "4e", 0, 0.5957, 0.25], ["Si", "8f", 0.2179, 0.0897, 0.7859], ["O", "8f", 0.1129, 0.4204, 0.135], ["O", "8f", 0.1452, 0.2442, 0.7117], ["O", "8f", 0.1619, 0.0144, 0.0224]], "relaxed_in": "r²SCAN", "starting_structure": "a calculated one from the Alexandria database"}, "ground_state": {"method": "r²SCAN", "program": "dft", "energy_above_hull_meV_per_atom": 12, "band_gap_eV": 4.39, "band_gap_with_spin_orbit_eV": 4.02, "magnetic_order": "none"}, "run_times": {"this_property": ["HSE06 single point with band energies, 2 runs (20 atoms): 11 s (24 k-points, bands at 4 k-points) and 14 s (18 k-points, bands at 1 k-point) on 16 vCPUs.", "HSE06+SOC single point with band energies (20 atoms, 18 k-points, bands at 1 k-point): 1.9 min on 16 vCPUs (Intel Xeon).", "Together these used 36 vCPU-minutes."]}}